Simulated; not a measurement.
{"conductor": "RhSi (MnP type)", "space_group": "Pnma", "grain_boundary": "asymmetric 81° boundary (-5 -3 -2)/(1 -3 6)", "series": ["Asymmetric high-angle grain boundaries in RhSi (MnP type)"], "method_of_the_energies": "Plane-wave PAW DFT in our DFT code, at 0 K, without vibrations or spin–orbit coupling. The periodic cell has 320 atoms, and two boundaries about 15 Å apart, which an inversion makes alike. r²SCAN relaxed its atoms (to 0.015 eV/Å, on a coarser mesh, and without the program's test for saddles) and its third vector. The energies are single points on a mesh of 14 k-points in the whole zone, in a single layer along the normal, with a Gaussian smearing of 0.15 eV extrapolated to none, and with the search for lower electronic states on. Those in PBEsol and RPBE are on r²SCAN's structures, scaled evenly to each method's own bulk volume. The plane waves fade out smoothly around 450 eV in r²SCAN, 450 eV in PBEsol and 450 eV in RPBE. The boundary's energy is the excess over the perfect crystal, strained as each grain is, on the same k-points in the plane, so that much of their error cancels.", "method_of_the_resistance": "Landauer transmission at zero bias between two semi-infinite perfect crystals, from plane-wave PAW DFT in our DFT code, in r²SCAN, PBEsol and LAK (the meta-GGA of Lebeda, Aschebrock and Kümmel), all on one structure. The junction's potential comes from a slab of 488 atoms, with about 15 Å or more of each crystal, k-points that span 38 Å or more, a Gaussian smearing of 0.1 eV and no search for lower electronic states. Each crystal's potential comes from a bulk run of its own. The plane waves fade out smoothly around 450 eV in r²SCAN, 360 eV in PBEsol and 570 eV in LAK. The conductance per area, G, is averaged over the electrons' energies at 300 K, with the atoms at rest, and is summed over 38 inequivalent k-points in r²SCAN, on a fixed mesh of 12×6. With G₁ and G₂ the perfect crystals' ballistic conductances, the specific resistance is 1/G − (1/G₁ + 1/G₂)/2, a formula that takes the arriving electrons' directions to be randomised. 1 fΩ m² is 10⁻¹⁵ Ω m². The junction is one boundary of the periodic cell, cut midway to the next on each side, and not relaxed again. The program's second, refined self-consistent run was left out.", "structure_found_by": "Learned potentials only proposed the structures. 4 independent searches, and one more from their best, made 5,564 trials on the learned PET-MAD-XS, many with annealing, that varied the grains' slide and the boundary's number of atoms, and exchanged unlike atoms, at the crystal's own composition. The learned PET-MAD ranked the best, and another learned potential annealed the lowest again. r²SCAN relaxed 21 candidates, and this is the lowest that ended soundly, as the relaxation's mesh ranked them. No larger repeat was tried, and the search kept the boundary to a layer about 10 Å thick.", "tests": "These tests began from our usual meshes, which have a single layer of k-points along the normal. We tested one randomly drawn high-angle boundary in each of nine conductors, in r²SCAN. Grains about 1.7 times as thick changed the energy by at most 3%. Outside MoSi2, they changed the resistance by 4% in Cu and by under 2% in the rest. In six, 18 Å of each crystal in place of 11, and a finer sum over k-points, each changed the resistance by under 1%. MoSi2's changed by 7% with a longer slab and by 2% with a finer sum. Searches twice as long, from other seeds, changed the energy by at most 1.9% for eight boundaries in elemental metals and eight in compounds, but two of their resistances by 5 and 9%. For one boundary each in CoAl, RhAl, IrAl, NiSi and NiSi2, 22 Å of each crystal in place of 15 changed the resistance by at most 0.4%, though a crystal's potential had strayed by up to 0.5 eV. On 15 ordered grain boundaries in 11 conductors, 25 Å of each crystal in the slab changed the resistance by at most 0.5%. As a second code, SIESTA with TBtrans repeated 21 of our smaller general boundaries and faults in PBEsol, on the same structures and by the same formula. Of those, 9 had guests, and all were drawn at random. Our DFT code's whole resistance differed from SIESTA's by a median 0.9%, and by at most 19%.", "lab_check": "We found no usable measurement of the resistance of a boundary or fault in such a compound. On elemental metals' clean boundaries this method missed its lab check, as in earlier studies, since real polycrystals resisted up to several times as much. These energies haven't been compared with measurements.", "geometry": {"chosen": "At random, from the boundaries with unlike planes on the two sides that fit a small periodic cell, are turned by over 15° and lie over 10° from a symmetric one. It stands for a general boundary, but isn't a draw from a real film's.", "lower grain": {"plane": "(-5 -3 -2)", "along_x": "[1 -1 -1]"}, "upper grain": {"plane": "(1 -3 6)", "along_x": "[0 -2 -1]"}, "disorientation_deg": 81, "that_smallest_equivalent_rotation's_axis_from_the_boundary's_normal_deg": 69, "largest_strain_of_either_grain_in_the_plane_percent": 0.85, "r²SCAN_lattice_constants_A": [5.544, 3.09, 6.379]}, "doubts": ["Some of these results are doubtful; see the notes after them."], "energy_J_m2": {"r²SCAN": 1.31, "PBEsol": 1.29, "RPBE": 1.15}, "resistance": {"r²SCAN": {"specific_resistance_fOhm_m2": 5.93, "conductance_per_fOhm_m2": 0.1122, "perfect_crystal's_ballistic_conductance_per_fOhm_m2": {"lower grain": 0.321, "upper grain": 0.35}, "percent_of_channels_reflected": {"lower grain": 65.1, "upper grain": 68.0}, "percent_that_must_reflect_for_want_of_a_channel_at_the_same_wavevector_of_this_cell": {"lower grain": 14.0, "upper grain": 21.0}, "change_in_the_resistance_on_every_other_k_point_percent": 2.4}, "PBEsol": {"specific_resistance_fOhm_m2": 5.69, "conductance_per_fOhm_m2": 0.1156, "perfect_crystal's_ballistic_conductance_per_fOhm_m2": {"lower grain": 0.324, "upper grain": 0.354}, "percent_of_channels_reflected": {"lower grain": 64.3, "upper grain": 67.3}, "percent_that_must_reflect_for_want_of_a_channel_at_the_same_wavevector_of_this_cell": {"lower grain": 13.0, "upper grain": 20.0}, "change_in_the_resistance_on_every_other_k_point_percent": 1.5}, "LAK": {"specific_resistance_fOhm_m2": 6.48, "conductance_per_fOhm_m2": 0.1041, "perfect_crystal's_ballistic_conductance_per_fOhm_m2": {"lower grain": 0.306, "upper grain": 0.334}, "percent_of_channels_reflected": {"lower grain": 66.0, "upper grain": 68.9}, "percent_that_must_reflect_for_want_of_a_channel_at_the_same_wavevector_of_this_cell": {"lower grain": 16.0, "upper grain": 24.0}, "change_in_the_resistance_on_every_other_k_point_percent": 1.8}}, "its_range_across_methods_as_percent_of_their_mean": 13.0, "resistivity_that_one_such_boundary_across_a_line_every_10_nm_would_add_uOhm_cm": {"r²SCAN": 59.3, "PBEsol": 56.9, "LAK": 64.8}, "resistance_over_that_of_a_wall_that_scatters_every_electron_at_random": {"r²SCAN": 2.0, "PBEsol": 1.9, "LAK": 2.1}, "copper_by_the_same_methods": {"of": "the mean of six asymmetric high-angle grain boundaries", "specific_resistance_fOhm_m2": {"r²SCAN": 0.185, "PBEsol": 0.184, "LAK": 0.19}, "this_one's_over_that": {"r²SCAN": 32, "PBEsol": 31, "LAK": 34}}, "another_form_of_this_boundary": {"about": "In r²SCAN, the highest form on which one of the searches ended, as the relaxation's mesh ranked them.", "energy_J_m2": 1.37, "specific_resistance_fOhm_m2": 4.82}, "the_boundary": {"about": "In r²SCAN, against the perfect crystal with as many atoms. An atom is disturbed if its dozen or so nearest neighbours lie, as a root mean square, over 0.24 Å from their places on either side, where one of the wrong element counts as missing.", "repeat's_area_A2": 148.9, "excess_volume_A3_per_A2": 0.18, "disturbed_atoms_per_nm2": 47.7, "thickness_of_their_layer_A": 7.9, "change_in_pairs_within_2.75_A_per_nm2": {"Si–Si": -7.4, "Si–Rh": -12.1, "Rh–Rh": 4.0}, "shortest_distances_A": {"Si–Si": {"here": 2.41, "in_the_bulk": 2.66}, "Si–Rh": {"here": 2.27, "in_the_bulk": 2.41}, "Rh–Rh": {"here": 2.72, "in_the_bulk": 2.84}}, "roomiest_hole's_distance_to_its_atoms_A": {"here": 2.39, "in_the_bulk": 2.03}}, "structure": {"repeat_in_the_plane_A": [[8.9398, 0.0, 0.0], [-2.2969, 16.6583, 0.0]], "lower_crystal": {"fills_the_heights_below_A": -0.368, "vectors_A": [[8.9398, 0.0, 0.0], [-2.2969, 16.6583, 0.0], [-3.388, 6.1898, 0.7352]], "atoms_A": [["Si", 4.472, 8.991, -0.043], ["Si", 6.631, 3.389, 1.513], ["Si", 4.486, 6.164, 2.369], ["Si", 6.617, 6.215, -0.899], ["Rh", 6.731, 5.804, 1.574], ["Rh", 4.372, 6.576, -0.104], ["Rh", 5.454, 4.216, 3.554], ["Rh", 5.65, 8.164, -2.084]]}, "atoms_between_A": [["Si", 3.224, 12.416, -0.22], ["Rh", -0.08, 6.58, -0.085], ["Rh", 4.385, 6.582, -0.084], ["Si", 4.486, 8.979, -0.026], ["Si", 2.157, 7.679, 0.026], ["Rh", 2.258, 10.077, 0.084], ["Rh", 6.723, 10.079, 0.085], ["Si", 3.419, 4.243, 0.22], ["Rh", 0.963, 12.761, 0.546], ["Rh", 5.462, 12.797, 0.554], ["Si", 2.196, 1.894, 0.648], ["Si", 1.092, 15.166, 0.66], ["Si", -1.243, 13.893, 0.691], ["Rh", -1.123, 16.281, 0.822], ["Si", 0.016, 10.465, 0.853], ["Rh", 3.338, 16.303, 0.872], ["Si", 7.701, 8.145, 1.323], ["Rh", 4.418, 2.354, 1.458], ["Rh", -0.045, 2.33, 1.476], ["Si", 0.018, 4.728, 1.484], ["Si", 6.672, 3.412, 1.575], ["Rh", 2.247, 5.836, 1.624], ["Si", 7.867, 0.047, 1.63], ["Rh", 6.756, 5.841, 1.655], ["Si", 4.305, 14.356, 1.972], ["Si", 5.544, 10.945, 2.088], ["Rh", 0.995, 8.534, 2.113], ["Rh", 5.48, 8.534, 2.146], ["Si", 3.259, 9.62, 2.221], ["Rh", 3.347, 12.057, 2.255], ["Rh", -1.142, 12.04, 2.279], ["Si", 4.49, 6.219, 2.372], ["Rh", 6.529, 14.745, 2.769], ["Rh", 2.059, 14.712, 2.813], ["Si", 3.189, 3.871, 2.832], ["Si", -0.106, 15.834, 2.938], ["Si", 4.508, 0.452, 3.004], ["Si", 1.107, 12.413, 3.032], ["Rh", 6.724, 1.563, 3.138], ["Rh", 2.333, 1.594, 3.183], ["Si", -0.199, 10.09, 3.456], ["Rh", 5.41, 4.243, 3.591], ["Si", 1.078, 6.653, 3.616], ["Rh", 0.984, 4.239, 3.665], ["Si", 7.691, 5.309, 3.802], ["Rh", 3.355, 7.777, 3.832], ["Rh", 7.815, 7.721, 3.872], ["Si", 0.06, 1.888, 3.946], ["Si", 6.558, 12.871, 4.211], ["Rh", 2.092, 10.451, 4.213], ["Si", 5.388, 16.281, 4.223], ["Rh", 6.477, 10.411, 4.23], ["Si", 4.317, 11.472, 4.365], ["Rh", 4.383, 13.992, 4.462], ["Rh", -0.087, 13.923, 4.498], ["Si", 5.598, 8.071, 4.729], ["Si", 4.297, 5.848, 4.929], ["Rh", -1.263, 16.581, 4.982], ["Si", 5.43, 2.47, 5.133], ["Rh", 7.671, 3.35, 5.204], ["Rh", 5.465, 0.071, 5.216], ["Si", 2.141, 14.351, 5.274], ["Si", 3.196, 1.082, 5.379], ["Rh", 3.301, 3.531, 5.617], ["Si", 0.805, 11.98, 5.646], ["Rh", 2.082, 6.141, 5.736], ["Rh", -0.073, 9.724, 5.818], ["Si", 2.183, 8.573, 5.828], ["Rh", 6.469, 6.045, 5.828], ["Si", -0.036, 7.384, 5.974], ["Rh", 4.413, 9.674, 5.983], ["Si", 0.91, 4.057, 6.126], ["Rh", -1.526, 12.216, 6.275], ["Rh", 3.095, 12.218, 6.301], ["Si", 5.259, 13.306, 6.564], ["Rh", 5.632, 15.738, 6.57], ["Si", -1.186, 14.66, 6.659], ["Rh", 0.91, 15.751, 6.689], ["Si", 6.708, 9.984, 6.765], ["Si", 6.897, 1.607, 6.845], ["Si", 0.586, 0.858, 7.055], ["Si", 3.536, 5.234, 7.423], ["Rh", 3.351, 14.637, 7.556], ["Rh", -0.018, 5.819, 7.653], ["Rh", 2.144, 9.838, 7.734], ["Rh", -0.402, 3.03, 7.762], ["Si", 6.912, 7.172, 7.766], ["Rh", 5.481, 3.563, 7.806], ["Si", 3.253, 2.526, 7.819], ["Si", 4.143, 10.899, 8.043], ["Rh", 5.059, 0.799, 8.122], ["Si", 1.712, 13.018, 8.205], ["Rh", 0.049, 11.461, 8.356], ["Rh", -0.47, 8.759, 8.365], ["Si", 6.884, 12.603, 8.509], ["Si", 4.708, 16.289, 8.638], ["Si", 3.377, 8.069, 8.657], ["Rh", 5.595, 8.971, 8.753], ["Rh", 2.265, 0.553, 8.85], ["Rh", 5.136, 6.181, 8.859], ["Rh", -0.34, 14.309, 8.937], ["Si", 7.21, 4.847, 9.022], ["Si", 1.728, 15.508, 9.113], ["Si", 0.202, 1.52, 9.413], ["Rh", 2.293, 6.011, 9.436], ["Rh", 1.86, 3.208, 9.677], ["Si", 3.634, 13.416, 9.678], ["Rh", 5.761, 14.339, 9.733], ["Si", 0.088, 6.927, 9.788], ["Si", 7.385, 10.34, 9.807], ["Si", 4.031, 4.245, 9.809], ["Rh", 5.295, 11.554, 9.924], ["Si", 5.765, 2.207, 10.034], ["Rh", 2.314, 11.49, 10.236], ["Rh", 1.839, 8.669, 10.343], ["Si", -1.463, 15.917, 10.427], ["Si", 0.12, 12.415, 10.542], ["Rh", 7.935, 3.114, 10.579], ["Si", 4.009, 9.653, 10.669], ["Rh", 7.622, 0.315, 10.712], ["Si", 5.793, 7.638, 10.894], ["Rh", 4.579, 0.291, 11.005], ["Si", 0.754, 4.813, 11.066], ["Rh", 1.855, 14.151, 11.128], ["Si", 2.418, 1.323, 11.204], ["Rh", -0.923, 8.547, 11.269], ["Rh", 7.492, 5.789, 11.283], ["Si", 4.003, 15.16, 11.548], ["Rh", 4.142, 2.959, 11.772], ["Rh", 4.589, 5.724, 11.793], ["Si", 2.429, 6.749, 11.815], ["Si", 0.775, 10.241, 11.817], ["Si", 5.782, 13.074, 11.825], ["Rh", -0.976, 14.035, 11.925], ["Rh", -1.424, 11.247, 12.025], ["Si", 6.298, 3.9, 12.247], ["Si", 0.778, 15.741, 12.556], ["Rh", 4.187, 8.372, 12.607], ["Si", 8.014, 1.875, 12.613], ["Si", 2.453, 12.195, 12.629], ["Rh", 1.248, 2.861, 12.649], ["Rh", 4.61, 11.151, 12.675], ["Rh", 0.896, 0.064, 12.707], ["Si", 6.344, 9.323, 12.965], ["Si", 3.037, 4.544, 13.232], ["Si", -0.95, 7.257, 13.262], ["Rh", 1.251, 8.305, 13.296], ["Si", 4.746, 1.019, 13.361], ["Rh", 0.846, 5.531, 13.362], ["Rh", 4.625, 16.614, 13.478], ["Rh", 4.203, 13.829, 13.48], ["Si", 6.367, 14.839, 13.681], ["Si", -0.949, 12.74, 13.97], ["Si", 3.004, 9.965, 14.001], ["Rh", 1.232, 13.768, 14.043], ["Rh", 0.814, 10.977, 14.088], ["Si", 4.732, 6.41, 14.113], ["Rh", 6.898, 5.387, 14.235], ["Rh", 6.473, 2.622, 14.31], ["Si", -0.294, 3.658, 14.413], ["Si", 1.319, 1.55, 14.671], ["Rh", 3.481, 2.587, 14.716], ["Si", 2.965, 15.449, 14.806], ["Rh", 0.791, 16.453, 14.814], ["Rh", 6.862, 10.839, 14.932], ["Si", 4.688, 11.843, 14.941], ["Rh", 6.469, 8.047, 15.031]], "upper_crystal": {"fills_the_heights_above_A": 15.008, "vectors_A": [[-8.9398, 0.0, 0.0], [2.2969, -16.6583, 0.0], [-0.0408, 5.4555, 0.734]], "atoms_A": [["Si", 6.825, 11.589, 17.143], ["Si", 9.809, 10.248, 11.87], ["Si", 8.609, 9.084, 15.075], ["Si", 8.024, 12.752, 13.938], ["Rh", 9.794, 10.976, 14.166], ["Rh", 6.84, 10.861, 14.846], ["Rh", 10.246, 8.304, 13.381], ["Rh", 6.388, 13.533, 15.632]]}}, "notes_on_the_results": {"doubts": ["In r²SCAN, PBEsol and LAK: a crystal's potential in the slab strays from its bulk's by over 0.15 eV somewhere, so the slab may be too short."]}, "run_times": ["r²SCAN relaxation of the bulk, in our DFT code (8 atoms): 8 s on one H100.", "r²SCAN relaxation of the two strained crystals, in our DFT code (8 atoms): 35 s on one H100.", "search for the boundary's low forms, on the learned potentials PET-MAD-XS and PET-MAD, 5 runs: 7,948 to 8,570 s each on 32 vCPUs (AMD EPYC).", "anneals by molecular dynamics, and relaxations with a learned potential, and not DFT, 3 runs (320 to 340 atoms): 600 to 716 s each on one shared H100.", "r²SCAN relaxation of a form of the boundary, in our DFT code, 21 runs (320 to 344 atoms): 16 to 40 s each on one H100.", "r²SCAN single points of the grains' perfect crystals, in our DFT code, 2 runs (8 atoms): 11 to 25 s each on one H100.", "r²SCAN single point of the bicrystal, in our DFT code, 2 runs (320 to 336 atoms): 116 to 117 s each on one H100.", "PBEsol relaxation of the bulk, in our DFT code (8 atoms): 14 s on one H100.", "PBEsol single point of the bicrystal, in our DFT code (320 atoms): 61 s on one H100.", "PBEsol single points of the grains' perfect crystals, in our DFT code (8 atoms): 18 s on one H100.", "RPBE relaxation of the bulk, in our DFT code (8 atoms): 15 s on one H100.", "RPBE single point of the bicrystal, in our DFT code (320 atoms): 61 s on one H100.", "RPBE single points of the grains' perfect crystals, in our DFT code (8 atoms): 17 s on one H100.", "r²SCAN transmission in our DFT code, 2 runs (488 to 492 atoms): 416 to 479 s each on one H100.", "PBEsol transmission in our DFT code (488 atoms): 360 s on one H100.", "LAK transmission in our DFT code (488 atoms): 975 s on one H100."]}